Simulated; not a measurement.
{"formula": "Ba2BN2H", "space_group": "Pnma", "property": "refractive index and optical absorption", "method": {"name": "r²SCAN by independent particles, moved to HSE06's gap, without excitons, local fields, phonons or spin–orbit coupling", "program": "dft", "known_error": "In our tests on 54 crystals with direct gaps over 1.2 eV, it missed the refractive index measured below the gap by 3% on average, while Abbe numbers were about a quarter too high, and absorption near the edge was often only half the measured."}, "notes": ["Local fields, which are strong in a molecule or a molecular ion, would lower the index most along its bonds, and can halve the birefringence.", "The onsets share the error of HSE06's gap. In our tests on 150 semiconductors to which it gave 1 to 4 eV, HSE06 missed the measured gap by 0.3 eV on average, and was up to about 1 eV too narrow in ionic ones.", "The remaining notes are on the crystal's structure and ground state.", "The gap in r²SCAN is typically 20 to 30% too narrow, by our tests."], "values": {"refractive_index_at_long_wavelengths": 1.99, "electronic_permittivity": 3.98, "refractive_index_at_589_nm": 2.07, "refractive_index_at_589_nm_by_polarisation": {"along a": 2.1, "along b": 1.97, "along c": 2.14}, "birefringence_at_long_wavelengths": 0.135, "birefringence_at_589_nm": 0.162, "abbe_number": 17, "onset_of_direct_absorption_at_1_per_μm_eV": 3.81, "onset_above_band_gap_eV": 0.39, "onset_of_direct_absorption_at_10_per_μm_eV": 3.93, "direct_absorption_at_589_nm_per_μm": 0, "efficiency_of_an_ideal_solar_cell_0.5_μm_thick_by_direct_absorption_percent": 0.3}, "structure": {"cell": {"a": 10.664, "b": 4.197, "c": 10.515}, "sites": [["Ba", "4c", 0.0308, 0.25, 0.1647], ["Ba", "4c", 0.1798, 0.25, 0.5104], ["B", "4c", 0.2198, 0.25, 0.8273], ["N", "4c", 0.1394, 0.25, 0.9263], ["N", "4c", 0.3094, 0.25, 0.7385], ["H", "4c", 0.4494, 0.25, 0.0934]], "relaxed_in": "r²SCAN", "starting_structure": "a guess, made by putting other elements into another crystal's structure, and relaxing or resizing it with learned potentials"}, "ground_state": {"method": "r²SCAN", "program": "dft", "energy_above_hull_meV_per_atom": 0, "magnetic_order": "none"}, "notes_on_the_results": {"notes": ["Every transition is moved up by 0.69 eV, which makes the least direct gap 3.42 eV, as in HSE06. That is also its band gap.", "The transition across r²SCAN's least direct gap, at Γ, is forbidden or nearly so: its Kane energy 2|p|²/m is under 0.01 eV. The first transition at that point whose mean Kane energy is 1 eV or more lies 1.21 eV higher.", "Direct absorption that is under 1 per μm, but can still matter in a thick piece, begins at the least direct gap of 3.42 eV.", "The polarisations' onsets lie close together: their spread, from where one reaches 1 per μm to where all do, is 0.02 eV.", "Up to 10 eV, the mean ε₂, smoothed by 0.1 eV, has peaks of 3.0 at 4.3 eV, 3.3 at 5.8 eV and 4.3 at 8.1 eV."]}, "run_times": {"this_property": ["HSE06 single point with band energies (24 atoms, 32 k-points, bands at 1 k-point): 19 s on 32 vCPUs (Intel Xeon).", "r²SCAN single point with independent-particle optics (24 atoms, 40 k-points, 20-point k-mesh for the optics, 199 bands, k·p interpolation between the k-points): 63 s on 4 vCPUs (Intel Xeon).", "r²SCAN single point with independent-particle optics (24 atoms, 40 k-points, 1 k-point for the optics, 83 empty bands): 22 s on 4 vCPUs (AMD EPYC).", "Together these used 16 vCPU-minutes."]}}